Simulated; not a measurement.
{"material": "amorphous Si₅₄Ca₄₆ oxynitride with 10% N", "family": "silicate glasses and oxynitrides", "design": {"base": "Si", "second": "Ca", "second_percent": 46, "third": null, "third_percent": 0, "fourth": null, "fourth_percent": 0, "nitrogen": 10}, "nominal_atomic_percent": {"Ca": 18.65, "N": 5.95, "O": 53.51, "Si": 21.89}, "method": "One cell of this glass, which learned potentials quenched from the melt and DFT then relaxed. One cell's values scatter about the glass's. Springs kept the hot anions from pairing. So fast a quench leaves more disorder than a real glass has, and the composition may really crystallise or unmix. VASP then calculated the cells in r²SCAN+rVV10 at one k-point, without spin. A cell counts as relaxed if no force is over 0.15 eV/Å. A learned potential proposes how the ions follow a strain or a field, and directions in which it slides are pinned. That can leave one cell's modulus a fifth too high. The moduli are Voigt's averages, an upper bound. Neighbours are counted within 1.32 times the cation's usual distance to its three nearest anions, and their means are over the cations. The mean bond length averages each kind of bond's median. The formation energy is from the elements' crystals and molecules, whose runs had their own cutoff and k-meshes, with no correction. The electrons' responses are plain r²SCAN's. The spectrum is of independent electrons on a finer mesh, with the empty bands raised by HSE06's shift. Tauc's line is fitted where α is 30,000 to 200,000 per cm, and no gap is given where it ends well below the cells' lowest transitions. The index is at 633 nm, from ε∞ in a finite field, with that spectrum's dispersion.", "check_against_measurements": {"summary": "Against measurements on dense films and bulk glasses of oxides and oxynitrides, this method's mean error, and its root-mean-square error in a change, were: density 1% low and 5% (45 cases); Young's modulus 18% low and 21% (29 cases); index 1% high and 3% (34 cases); dielectric constant κ 3% low and 37% (76 cases); Tauc gap 13% low and 23% (31 cases, and 1 with no value). Over amorphous materials of all sorts, they were 1% high and 2% for 50 bond lengths, and 1% high and 13% for 53 coordination numbers. No formation energy or thermal conductivity was compared.", "properties": {"density": {"bar": "met", "least_change_taken_as_resolved": "12%"}, "Young's modulus": {"bar": "missed, with an error in a change of 21% (23% among films), against a bar of 11% and 64% for predicting no change", "least_change_taken_as_resolved": "26%"}, "refractive index": {"bar": "missed, with an error in a change of 4.1% among films, against a bar of 3.5% and 19% for predicting no change", "least_change_taken_as_resolved": "7%"}, "dielectric constant κ": {"bar": "missed, with an error in a change of 37% (45% among films), against a bar of 15% and 90% for predicting no change", "least_change_taken_as_resolved": "57%"}, "Tauc gap": {"bar": "missed, with an error in a change of 23%, against a bar of 9% and 39% for predicting no change", "least_change_taken_as_resolved": "26%"}, "mean bond length": {"bar": "missed, with an error in a change of 2.7% among films, against a bar of 2% and 22% for predicting no change", "least_change_taken_as_resolved": "4%"}, "mean coordination number": {"bar": "missed, with an error in a change of 13% (15% among films), against a bar of 10% and 69% for predicting no change", "least_change_taken_as_resolved": "17%"}}}, "atoms_in_the_cell": {"Ca": 19, "N": 6, "O": 54, "Si": 22}, "density_g_per_cm3": 2.93, "youngs_modulus_gpa": 69.09, "mean_coordination": 5.073, "mean_bond_length_angstrom": 2.089, "formation_energy_ev_per_atom": -3.001, "static_dielectric_constant": 9.965, "refractive_index": 1.702, "tauc_gap_ev": 5.983, "bulk_modulus_gpa": 73.161, "shear_modulus_gpa": 25.73, "electronic_dielectric_constant": 2.844, "hse06_gap_between_levels_at_gamma_ev": 5.083, "failures": [], "structure_from_the_learned_potential": {"cubic_cell_side_angstrom": 10.997, "positions_angstrom": {"Ca": [[5.544, 3.054, 0.441], [9.288, 7.344, 10.149], [9.48, 2.164, 7.966], [3.944, 7.568, 1.662], [6.614, 6.329, 9.67], [3.117, 8.53, 9.537], [3.876, 0.242, 1.063], [6.17, 10.515, 9.294], [8.138, 7.791, 6.586], [6.237, 9.77, 3.895], [8.688, 0.486, 0.488], [2.943, 5.15, 7.345], [3.162, 2.115, 9.568], [1.244, 10.536, 6.412], [7.872, 2.444, 3.046], [0.514, 3.587, 4.944], [4.238, 4.727, 3.553], [5.97, 3.641, 7.621], [0.811, 6.127, 1.948]], "N": [[1.696, 8.301, 5.764], [8.62, 6.739, 3.426], [9.111, 9.107, 4.619], [6.257, 10.597, 6.419], [6.209, 7.888, 2.303], [0.275, 10.387, 8.547]], "O": [[8.964, 8.78, 8.36], [0.386, 3.5, 1.049], [6.3, 7.245, 4.905], [1.122, 4.093, 9.561], [6.055, 1.952, 4.951], [3.5, 0.398, 6.468], [1.917, 6.545, 8.812], [7.842, 2.814, 0.835], [3.449, 7.144, 3.801], [9.715, 1.033, 2.348], [3.746, 2.868, 7.373], [4.458, 6.842, 10.288], [9.377, 3.96, 3.828], [4.646, 0.285, 3.307], [4.894, 9.319, 0.452], [4.174, 4.242, 9.732], [6.874, 5.134, 3.549], [2.378, 10.796, 10.275], [2.386, 5.61, 0.258], [4.225, 9.272, 5.286], [7.095, 10.329, 1.571], [2.018, 4.358, 2.873], [7.477, 2.054, 7.072], [10.91, 10.171, 0.204], [1.781, 8.345, 1.141], [3.575, 2.421, 4.685], [1.074, 2.033, 3.106], [8.125, 0.666, 4.777], [8.249, 5.501, 0.192], [1.548, 5.488, 5.62], [9.607, 3.365, 10.03], [10.286, 8.491, 2.088], [10.289, 3.989, 6.938], [3.996, 7.034, 6.39], [0.029, 6.239, 10.799], [5.333, 2.766, 2.692], [4.685, 5.158, 1.263], [8.375, 5.406, 5.819], [1.035, 10.517, 2.493], [0.489, 1.614, 10.116], [5.12, 4.868, 5.822], [8.692, 0.27, 9.211], [2.812, 2.38, 1.022], [4.422, 9.561, 8.075], [5.05, 1.191, 10.304], [9.526, 10.854, 6.744], [0.092, 7.055, 4.018], [7.245, 8.44, 10.647], [8.843, 5.929, 8.35], [10.784, 0.345, 4.625], [6.315, 6.6, 7.476], [10.434, 6.734, 6.514], [6.998, 3.889, 9.61], [1.488, 1.974, 6.272]], "Si": [[8.461, 5.201, 4.19], [9.371, 10.646, 5.127], [1.721, 3.065, 1.967], [6.957, 1.033, 5.96], [4.85, 1.767, 3.84], [8.184, 3.982, 10.718], [0.812, 10.948, 9.999], [0.575, 9.326, 1.474], [3.083, 1.972, 6.209], [9.561, 5.402, 7.037], [0.147, 3.163, 10.489], [6.899, 6.829, 3.344], [9.763, 7.971, 3.588], [3.973, 5.402, 10.834], [0.102, 0.741, 3.053], [1.292, 5.719, 10.007], [4.644, 10.177, 6.613], [5.489, 6.398, 6.132], [0.774, 6.91, 5.56], [6.438, 8.958, 0.964], [9.601, 10.229, 8.321], [3.241, 7.929, 5.205]]}}, "structure_relaxed_by_dft": {"cubic_cell_side_angstrom": 10.967, "positions_angstrom": {"Ca": [[5.529, 3.044, 0.437], [9.275, 7.356, 10.139], [9.459, 2.169, 7.944], [3.929, 7.549, 1.652], [6.614, 6.332, 9.65], [3.105, 8.514, 9.518], [3.897, 0.248, 1.048], [6.176, 10.444, 9.253], [8.101, 7.792, 6.575], [6.24, 9.751, 3.877], [8.628, 0.503, 0.483], [2.938, 5.122, 7.336], [3.161, 2.091, 9.536], [1.235, 10.501, 6.387], [7.83, 2.442, 3.037], [0.507, 3.567, 4.937], [4.241, 4.709, 3.55], [5.931, 3.615, 7.646], [0.807, 6.096, 1.941]], "N": [[1.694, 8.28, 5.732], [8.591, 6.709, 3.428], [9.073, 9.085, 4.602], [6.268, 10.54, 6.415], [6.193, 7.867, 2.29], [0.285, 10.347, 8.514]], "O": [[8.914, 8.767, 8.342], [0.397, 3.502, 1.04], [6.272, 7.219, 4.889], [1.127, 4.088, 9.514], [6.0, 1.914, 4.959], [3.507, 0.388, 6.43], [1.918, 6.545, 8.777], [7.824, 2.813, 0.838], [3.453, 7.102, 3.785], [9.684, 1.023, 2.33], [3.726, 2.849, 7.357], [4.463, 6.828, 10.255], [9.351, 3.93, 3.847], [4.603, 0.264, 3.297], [4.874, 9.293, 0.448], [4.167, 4.23, 9.687], [6.845, 5.103, 3.539], [2.379, 10.769, 10.256], [2.387, 5.591, 0.248], [4.24, 9.23, 5.261], [7.05, 10.328, 1.602], [2.031, 4.357, 2.861], [7.454, 2.06, 7.057], [10.87, 10.134, 0.191], [1.772, 8.303, 1.118], [3.54, 2.422, 4.664], [1.082, 2.028, 3.088], [8.101, 0.683, 4.76], [8.241, 5.513, 0.215], [1.545, 5.463, 5.613], [9.579, 3.37, 10.003], [10.247, 8.46, 2.073], [10.263, 3.987, 6.927], [3.973, 7.008, 6.38], [0.028, 6.223, 10.771], [5.323, 2.742, 2.685], [4.686, 5.14, 1.259], [8.33, 5.389, 5.823], [1.034, 10.48, 2.476], [0.491, 1.611, 10.077], [5.11, 4.847, 5.837], [8.683, 0.287, 9.191], [2.822, 2.378, 1.004], [4.404, 9.526, 8.052], [5.063, 1.181, 10.251], [9.5, 10.833, 6.723], [0.093, 7.026, 4.0], [7.237, 8.466, 10.618], [8.819, 5.933, 8.35], [10.758, 0.349, 4.607], [6.301, 6.627, 7.465], [10.397, 6.725, 6.493], [6.976, 3.91, 9.601], [1.465, 1.945, 6.264]], "Si": [[8.429, 5.178, 4.194], [9.344, 10.625, 5.107], [1.732, 3.062, 1.956], [6.94, 1.024, 5.956], [4.812, 1.748, 3.829], [8.169, 3.993, 10.705], [0.811, 10.917, 9.968], [0.569, 9.292, 1.457], [3.064, 1.958, 6.19], [9.526, 5.398, 7.031], [0.151, 3.161, 10.45], [6.875, 6.801, 3.33], [9.73, 7.942, 3.577], [3.974, 5.388, 10.799], [0.104, 0.739, 3.034], [1.29, 5.711, 9.969], [4.645, 10.136, 6.589], [5.473, 6.384, 6.127], [0.773, 6.89, 5.542], [6.417, 8.951, 0.972], [9.58, 10.206, 8.299], [3.236, 7.904, 5.182]]}}, "run_times": ["melt and quench on the learned potential PET-MAD-S 1.6 (with VASP's single points, to correct its pressure), 6 runs (99 to 101 atoms): 6,781 to 9,220 s each on 4 vCPUs (AMD EPYC).", "r²SCAN+rVV10 relaxation in VASP, 6 runs (99 to 101 atoms): 389 to 1,081 s each on 16 vCPUs (AMD EPYC, Intel Xeon).", "r²SCAN response to a field in VASP, 4 runs (99 to 101 atoms): 1,285 to 5,100 s each on 16 vCPUs (AMD EPYC).", "r²SCAN+rVV10 force constants in VASP, 4 runs (99 to 101 atoms): 504 to 908 s each on 16 vCPUs (AMD EPYC).", "r²SCAN+rVV10 elastic constants in VASP, 6 runs (99 to 101 atoms): 791 to 1,356 s each on 16 vCPUs (AMD EPYC).", "HSE06 levels in VASP, 4 runs (99 to 101 atoms): 177 to 248 s each on 16 vCPUs (AMD EPYC).", "r²SCAN optical spectrum in VASP, 4 runs (99 to 101 atoms): 659 to 1,533 s each on 16 vCPUs (AMD EPYC)."]}